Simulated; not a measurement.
{"formula": "MnOF", "space_group": "C2/m", "property": "refractive index and optical absorption", "method": {"name": "r²SCAN+U by independent particles, moved to HSE06's gap, without excitons, local fields, phonons or spin–orbit coupling", "program": "dft", "known_error": "We have no test on magnets, and in our tests on 54 other crystals with direct gaps over 1.2 eV, it missed the refractive index measured below the gap by 3% on average."}, "notes": ["In a magnet one shift for all transitions is crude, and those within an ion's own shell, which colour many such crystals, are missing.", "The onsets share the error of HSE06's gap. In our tests on 44 magnetic insulators of 3d metals, HSE06 missed the measured gap, mostly an edge of absorption, by 0.7 eV on average, and was usually too wide.", "The remaining notes are on the crystal's structure and ground state.", "In our tests on oxides, the gap in r²SCAN with a U missed measured ones by 0.5 eV on average, and was about as often too wide as too narrow.", "r²SCAN+U can choose the wrong magnetic order, or give one to a crystal that really has none.", "With a U, an order of the d orbitals can distort a crystal far more than it really does."], "caution": "The crystal's structure or ground state is in some doubt; see the notes after the results.", "values": {"refractive_index_at_long_wavelengths": 1.97, "electronic_permittivity": 3.86, "refractive_index_at_589_nm": 2.03, "refractive_index_at_589_nm_by_polarisation": {"at 7° from a": 1.74, "nearly perpendicular to the ab plane": 2.04, "nearly perpendicular to the ac plane": 2.27}, "birefringence_at_long_wavelengths": 0.476, "birefringence_at_589_nm": 0.529, "abbe_number": 19, "onset_of_direct_absorption_at_1_per_μm_eV": 3.5, "onset_above_band_gap_eV": 0.47, "onset_of_direct_absorption_at_10_per_μm_eV": 4.49, "direct_absorption_at_589_nm_per_μm": 0, "efficiency_of_an_ideal_solar_cell_0.5_μm_thick_by_direct_absorption_percent": 1.1}, "structure": {"cell": {"a": 7.291, "b": 6.154, "c": 2.985, "beta": 92.3}, "sites": [["Mn", "2a", 0, 0, 0], ["Mn", "2d", 0, 0.5, 0.5], ["O", "4g", 0, 0.3028, 0], ["F", "4i", 0.1884, 0, 0.4759]], "relaxed_in": "r²SCAN+U (U = 1.7 eV on Mn)", "starting_structure": "a calculated one from the Materials Project"}, "ground_state": {"method": "r²SCAN+U", "program": "dft", "energy_above_hull_meV_per_atom": 11, "magnetic_order": "antiferromagnetic", "kind_of_order_is_decided_in_this_method": false}, "notes_on_the_results": {"notes": ["Every transition is moved up by 1.58 eV, which makes the least direct gap 3.36 eV, as in HSE06. The band gap in HSE06 is 3.03 eV, and without phonons nothing is absorbed between the two.", "The transition across r²SCAN+U's least direct gap is forbidden or nearly so: its Kane energy 2|p|²/m is under 0.01 eV. The first transition at that point whose mean Kane energy is 1 eV or more lies 1.24 eV higher.", "Some polarisation reaches 1 per μm at 3.45 eV, and at 3.68 eV all of them do, a spread of 0.23 eV. The first polarisation lies at 53° from a and the last at 27° from b, 72° apart.", "Up to 10 eV, the mean ε₂, smoothed, has peaks of 3.1 at 5.1 eV, 5.2 at 6.1 eV, 5.0 at 6.7 eV and 3.2 at 8.4 eV.", "Sunlight (AM1.5G) offers 1.7 mA/cm² above the band gap of 3.03 eV, of which a film 500 nm thick on a mirror, with no reflection at its front, absorbs 0.5 by direct transitions. With only the radiative loss of a perfect absorber with that gap, a film's efficiency would be 1.1%. With so indirect a gap a real film also absorbs with a phonon's help, as silicon does, and could be far more efficient.", "The remaining notes are on the crystal's structure and ground state.", "The crystal's relaxation began in space group Cmmm with 6 atoms in the primitive cell, and didn't keep that symmetry.", "The magnetic order is undecided, since the lowest states are too close to rank with confidence.", "In rougher runs, whose k-points may differ, another magnetic order has nearly the lowest one's energy, and a gap in r²SCAN+U that is about 0.3 eV wider."]}, "run_times": {"this_property": ["HSE06 single point with band energies (12 atoms, 60 k-points, bands at 4 k-points, spin-polarised): 26 s on 16 vCPUs (AMD EPYC).", "r²SCAN+U single point with independent-particle optics, 2 runs (12 atoms, 288 k-points, spin-polarised): 82 s (1 k-point for the optics, 37 empty bands) and 8.1 min (52 empty bands) on 16 vCPUs.", "Together these used 2.6 vCPU-hours."]}}